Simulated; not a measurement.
{"conductor": "TiSi2 (C54)", "space_group": "Fddd", "boundary": "(113) twin boundary", "disorientation_deg": 69, "guest": "Mo in place of Ti", "series": ["The resistance that guests add to the (113) twin boundary of TiSi2 (C54)", "The resistance that Mo adds to conductors' grain boundaries"], "method": "Landauer transmission at zero bias between two semi-infinite perfect crystals, from plane-wave PAW DFT in our DFT code, in r²SCAN, PBEsol and LAK (the meta-GGA of Lebeda, Aschebrock and Kümmel), all on one structure. The junction's potential comes from a slab of 128 atoms, with about 15 Å or more of each crystal, k-points that span 38 Å or more, a Gaussian smearing of 0.1 eV and no search for lower electronic states. Each crystal's potential comes from a bulk run of its own. The plane waves fade out smoothly around 450 eV in r²SCAN, 330 eV in PBEsol and 570 eV in LAK. The conductance per area, G, is averaged over the electrons' energies at 300 K, with the atoms at rest, and is summed over 864 inequivalent k-points in r²SCAN, which the program refined. With G₁ and G₂ the perfect crystals' ballistic conductances, the specific resistance is 1/G − (1/G₁ + 1/G₂)/2, a formula that takes the arriving electrons' directions to be randomised. 1 fΩ m² is 10⁻¹⁵ Ω m². Those sizes and methods are of the cell with 2.79 guests per nm². The clean boundary has the same cutoffs, in its own repeat.", "structure_found_by": "The clean boundary is flat, ordered and at 0 K. 7,218 trials on interatomic potentials, ranked by the learned potential PET-MAD, proposed its forms, at the crystal's own composition. r²SCAN relaxed the best in a periodic bicrystal, whose boundaries are about 14 Å apart, and this is the lowest that ended soundly, or the simplest that ties with it. It was then set between two perfect crystals at r²SCAN's lattice, which were held at the offset of that bicrystal's grains, and r²SCAN relaxed the 20 Å between them again, in a slab with about 7 Å or more of each. At 1.4 guests per nm², a learned potential proposed the guest's sites, r²SCAN relaxed 6 of them, and the lowest sound one was taken. Each denser cell starts from that site in a smaller repeat, with no new search, so it needn't be the lowest form at its coverage, and whether it would form wasn't calculated. Every cell was relaxed as a bicrystal with guests at one of its two boundaries, whose grains could part and slide, and then between perfect crystals as the clean one was. The guests are an ordered array, and not a random one. The dilute guest had no moment over 0.1 μB, so no cell has spin.", "tests": "On 15 ordered grain boundaries in 11 conductors, 25 Å of each crystal in the slab changed the resistance by at most 0.5%. Relaxing a region about 10 Å thicker around each of those boundaries changed its resistance by at most 2%. As a second code, SIESTA with TBtrans repeated 200 of our smaller ordered boundaries in PBEsol, on the same structures and by the same formula. Of those, 95 had a guest, and 183 were drawn at random. It gave no result on 2 more. Our DFT code's whole resistance differed from SIESTA's by a median 1.3%, and by at most 20%. In seven null tests, in which the guest was the host's own atom in a shaken supercell, the resistance came within 1.5% of the clean boundary's, and our margin for a real change is twice that. Without the refined run, what the guests add in the main method moved by a median 0.2% of the clean boundary's resistance, and by at most 3%, in 51 cells of 19 cases. A null test at copper's coherent twin was then 3.6% off, so without that run the margin is 7% at a boundary that reflects under a tenth.", "lab_check": "We found no usable measurement of what a known amount of an impurity adds to a boundary's resistance. On elemental metals' clean boundaries this method missed its lab check, as in earlier studies, since real polycrystals resisted up to several times as much.", "the_dilute_site": {"about": "In r²SCAN, PBEsol and RPBE, on r²SCAN's structures, scaled to each method's lattice, at a fixed length and at 0 K. A negative energy favours the boundary over the guest's lowest such site in the bulk. In 20 tests, twice the area moved such an energy by about 0.04 eV on average (3 to 6% of the mean size), and by 0.2 eV at most. The lab check above isn't of these energies.", "sort": "in place of Ti", "distance_from_the_boundary's_plane_A": 1.33, "segregation_energy_eV": {"r²SCAN": -0.04, "PBEsol": 0.0, "RPBE": -0.05}}, "by_coverage": [{"guests_per_nm2": 1.4, "guests'_spacing_along_their_rows_and_between_those_A": [8.3, 8.6], "doubts": ["Some of these results are doubtful; see the notes after them."], "results": {"r²SCAN": {"specific_resistance_fOhm_m2": 1.92, "conductance_per_fOhm_m2": 0.2789, "perfect_crystal's_ballistic_conductance_per_fOhm_m2": 0.601, "percent_of_channels_reflected": 53.6, "program's_estimate_of_the_k_sum's_error_in_the_conductance_percent": 0.7}, "PBEsol": {"specific_resistance_fOhm_m2": 1.92, "conductance_per_fOhm_m2": 0.279, "perfect_crystal's_ballistic_conductance_per_fOhm_m2": 0.6, "percent_of_channels_reflected": 53.5, "program's_estimate_of_the_k_sum's_error_in_the_conductance_percent": 0.7}, "LAK": {"specific_resistance_fOhm_m2": 1.91, "conductance_per_fOhm_m2": 0.2807, "perfect_crystal's_ballistic_conductance_per_fOhm_m2": 0.604, "percent_of_channels_reflected": 53.6, "program's_estimate_of_the_k_sum's_error_in_the_conductance_percent": 0.7}}, "clean_boundary's_specific_resistance_fOhm_m2": {"r²SCAN": 1.67, "PBEsol": 1.66, "LAK": 1.66}, "added_resistance_fOhm_m2": {"r²SCAN": 0.25, "PBEsol": 0.26, "LAK": 0.25}, "added_as_percent_of_the_clean": {"r²SCAN": 15, "PBEsol": 16, "LAK": 15}, "agreement": "All 3 methods with a value have it raise the resistance, by 15% to 16%.", "in_r²SCAN": {"guest's_neighbours_within_1.25_times_its_shortest_bonds_A": {"Si": [2.46, 2.48, 2.5, 2.52, 2.58, 2.59, 2.68, 2.79]}, "widening_over_the_clean_boundary_A": 0.01, "grains'_slide_from_the_start_A": 0.09, "largest_change_in_a_distance_under_3.5_A_from_the_start_A": 0.05, "guest's_Bader_charge_e": 0.07}, "notes_on_the_results": {"doubts": ["In r²SCAN and PBEsol and LAK this cell or the clean one lacks the second, refined self-consistent run, so their difference is less sure."]}}, {"guests_per_nm2": 2.79, "guests'_spacing_along_their_rows_and_between_those_A": [4.8, 7.5], "doubts": ["Some of these results are doubtful; see the notes after them."], "results": {"r²SCAN": {"specific_resistance_fOhm_m2": 2.06, "conductance_per_fOhm_m2": 0.2687, "perfect_crystal's_ballistic_conductance_per_fOhm_m2": 0.6, "percent_of_channels_reflected": 55.2, "program's_estimate_of_the_k_sum's_error_in_the_conductance_percent": 0.7}, "PBEsol": {"specific_resistance_fOhm_m2": 2.07, "conductance_per_fOhm_m2": 0.2678, "perfect_crystal's_ballistic_conductance_per_fOhm_m2": 0.6, "percent_of_channels_reflected": 55.4, "program's_estimate_of_the_k_sum's_error_in_the_conductance_percent": 0.7}, "LAK": {"specific_resistance_fOhm_m2": 2.03, "conductance_per_fOhm_m2": 0.2714, "perfect_crystal's_ballistic_conductance_per_fOhm_m2": 0.604, "percent_of_channels_reflected": 55.1, "program's_estimate_of_the_k_sum's_error_in_the_conductance_percent": 0.7}}, "clean_boundary's_specific_resistance_fOhm_m2": {"r²SCAN": 1.67, "PBEsol": 1.66, "LAK": 1.66}, "added_resistance_fOhm_m2": {"r²SCAN": 0.38, "PBEsol": 0.41, "LAK": 0.37}, "added_as_percent_of_the_clean": {"r²SCAN": 23, "PBEsol": 25, "LAK": 22}, "agreement": "All 3 methods with a value have it raise the resistance, by 22% to 25%.", "in_r²SCAN": {"guest's_neighbours_within_1.25_times_its_shortest_bonds_A": {"Si": [2.47, 2.48, 2.48, 2.55, 2.59, 2.61, 2.83, 2.86]}, "widening_over_the_clean_boundary_A": 0.0, "grains'_slide_from_the_start_A": 0.2, "largest_change_in_a_distance_under_3.5_A_from_the_start_A": 0.15, "guest's_Bader_charge_e": 0.1}, "notes_on_the_results": {"doubts": ["In r²SCAN and PBEsol and LAK this cell or the clean one lacks the second, refined self-consistent run, so their difference is less sure."]}}], "the_boundary": {"about": "In r²SCAN, for the clean boundary in the periodic bicrystal. A bond joins unlike atoms within 3.47 Å. An atom is disturbed if its neighbours lie, as a root mean square, over a tenth of the shortest bond from their places in either grain.", "lattice_constants_A": [4.779, 8.228, 8.521], "energy_J_m2": 1.369, "excess_volume_A3_per_A2": 0.21, "repeat's_area_A2": 35.8, "the_boundary's_plane_is": "no mirror or glide plane", "disturbed_atoms_per_nm2": 33.5, "net_bonds_missing_per_nm2": 5.6, "shortest_distances_A": {"bicrystal": {"Si–Si": 2.27, "Si–Ti": 2.44, "Ti–Ti": 3.12}, "bulk": {"Si–Si": 2.52, "Si–Ti": 2.55, "Ti–Ti": 3.19}}}, "structure_at_2.79_guests_per_nm2": {"guest's_place_among_the_atoms_between_counted_from_0": 23, "repeat_in_the_plane_A": [[4.7576, 0.0, 0.0], [-1.1574, 7.5218, 0.0]], "lower_crystal": {"fills_the_heights_below_A": 4.007, "vectors_A": [[-4.7576, 0.0, 0.0], [1.1574, -7.5218, 0.0], [-2.3574, 3.4055, 2.3408]], "atoms_A": [["Ti", 4.764, 3.453, 8.981], ["Ti", 5.943, 2.957, 6.055], ["Si", 8.278, 1.908, 2.748], ["Si", 5.966, 3.015, 3.509], ["Si", 8.344, 1.808, 5.265], ["Si", 3.542, 4.107, 6.845]]}, "atoms_between_A": [["Ti", 3.565, 4.164, 4.295], ["Si", 1.142, 0.7, 4.501], ["Si", 1.163, 5.312, 5.086], ["Si", 3.585, 1.807, 5.257], ["Si", 3.609, 6.421, 5.846], ["Ti", 1.189, 2.958, 6.051], ["Ti", 2.368, 0.042, 6.637], ["Si", 3.549, 4.107, 6.846], ["Si", -0.035, 1.196, 7.421], ["Si", 1.241, 5.203, 7.606], ["Si", 2.411, 2.311, 8.18], ["Ti", 3.587, 6.369, 8.382], ["Ti", 0.014, 3.445, 8.993], ["Si", 2.345, 0.012, 9.178], ["Si", 2.369, 4.615, 9.793], ["Si", 0.042, 1.073, 9.942], ["Si", 0.093, 5.694, 10.466], ["Ti", 2.353, 2.264, 10.718], ["Ti", 2.408, 6.82, 11.33], ["Si", -0.018, 3.453, 11.552], ["Si", 1.189, 0.486, 12.18], ["Si", 2.529, 4.412, 12.494], ["Si", 3.711, 1.524, 12.631], ["Mo", 0.026, 5.648, 12.929], ["Ti", 1.15, 2.66, 13.745], ["Si", 2.58, 6.561, 13.822], ["Si", 3.364, 1.516, 14.888], ["Si", 1.102, 4.922, 15.039], ["Si", 1.096, 0.383, 15.169], ["Ti", 3.464, 4.005, 15.497], ["Ti", 2.306, 6.849, 16.277], ["Si", 1.068, 2.723, 16.357], ["Si", -0.108, 5.676, 17.014], ["Si", 3.394, 1.671, 17.267], ["Si", 2.253, 4.504, 17.74], ["Ti", 1.034, 0.524, 17.909], ["Ti", -0.1, 3.417, 18.554], ["Si", 2.286, 6.861, 18.77], ["Si", 2.248, 2.261, 19.37], ["Si", -0.156, 5.762, 19.524], ["Si", -0.178, 1.152, 20.094], ["Ti", 2.242, 4.62, 20.303], ["Ti", 2.226, 0.002, 20.892], ["Si", -0.113, 3.461, 21.095], ["Si", 3.467, 6.374, 21.685], ["Si", 2.201, 2.357, 21.868], ["Si", 1.02, 5.263, 22.44], ["Ti", -0.159, 1.209, 22.64], ["Ti", 3.423, 4.119, 23.231], ["Si", 2.244, 0.06, 23.438], ["Si", 1.062, 2.967, 24.027], ["Si", 3.398, 6.477, 24.195]], "upper_crystal": {"fills_the_heights_above_A": 24.489, "vectors_A": [[4.7576, 0.0, 0.0], [-1.1574, 7.5218, 0.0], [2.3574, -3.4055, 2.3408]], "atoms_A": [["Ti", -1.337, 4.116, 23.231], ["Ti", -2.516, 4.612, 20.305], ["Si", -4.851, 5.662, 16.999], ["Si", -2.539, 4.555, 17.759], ["Si", -4.917, 5.762, 19.515], ["Si", -0.115, 3.463, 21.095]]}}, "notes_on_the_results": {"doubts": ["In r²SCAN the guest hardly binds to this boundary, if at all, so it wouldn't gather there. Its site lies 1.3 Å from the plane."]}, "run_times": ["r²SCAN relaxation between two leads, in our DFT code (88 atoms): 13 s on one H200.", "r²SCAN relaxation of a bicrystal and its third vector, in our DFT code, 2 runs (144 atoms): 140 to 223 s each on 32 vCPUs (AMD EPYC, AMD EPYC 9755).", "r²SCAN relaxation between two leads, in our DFT code, 2 runs (88 to 176 atoms): 102 to 221 s each on 32 vCPUs (Intel Xeon).", "r²SCAN transmission in our DFT code, 3 runs (128 to 256 atoms): 1,044 to 2,893 s each on 32 vCPUs (AMD EPYC, Intel Xeon).", "PBEsol transmission in our DFT code, 3 runs (128 to 256 atoms): 744 to 1,973 s each on 32 vCPUs (AMD EPYC, AMD EPYC 9755).", "LAK transmission in our DFT code, 3 runs (128 to 256 atoms): 2,299 to 3,579 s each on 32 vCPUs (AMD EPYC, Intel Xeon).", "r²SCAN relaxation of a bicrystal and its third vector, in our DFT code, 2 runs (72 atoms): 75 to 92 s each on 16 vCPUs (AMD EPYC, Intel Xeon 6975P-C)."]}